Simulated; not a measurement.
{"formula": "Ni2SnP", "space_group": "Pnma", "property": "core-level shift in X-ray photoemission", "of": {"line": "Sn 3d", "reference": "white tin, in space group 141"}, "method": {"name": "r²SCAN without spin–orbit coupling, with a core electron lifted to the Fermi level on one atom in a supercell of 64 atoms, and the valence electrons relaxed (ΔSCF). Our own script subtracts the reference crystal's result", "program": "VASP 6.6.1", "known_error": "In our tests on 43 lines of metals it missed the measured shifts by 0.3 eV on average, and Pd's and Pt's in intermetallics were about 0.6 too high."}, "notes": ["A positive shift is a higher binding energy than the reference's. The initial-state part is from the level's depth in the ground state, and the screening part is positive where the hole is screened less well than in the reference. Satellites, vibrations and surfaces are left out.", "The level's depth is from the crystal's own cell, and the screening part from two runs of the supercell with the same settings, with the hole and without. There the hole's atom is a species of its own, and the others may have softer PAW files.", "The reference was calculated at its measured structure."], "values": {"binding_energy_from_the_fermi_level_eV": 485.04, "binding_energy_shift_eV": 0.14, "initial_state_part_eV": -0.02, "screening_part_eV": 0.16, "counted_from": "the Fermi level", "reference_counted_from": "the Fermi level"}, "structure": {"cell": {"a": 12.931, "b": 3.555, "c": 5.046}, "sites": [["Ni", "4c", 0.0795, 0.25, 0.014], ["Ni", "4c", 0.1133, 0.25, 0.5004], ["Sn", "4c", 0.2941, 0.25, 0.2892], ["P", "4c", 0.4577, 0.25, 0.7862]], "relaxed_in": "r²SCAN", "starting_structure": "a calculated one from the Materials Project"}, "ground_state": {"method": "r²SCAN", "program": "our DFT code", "energy_above_hull_meV_per_atom": 0, "magnetic_order": "none"}, "run_times": {"this_property": ["VASP, r²SCAN ground state with its core levels, 2 runs: 51 s (2 atoms, 4,320 k-points) and 9.8 min (16 atoms, 384 k-points) on 16 vCPUs (AMD EPYC).", "VASP, r²SCAN ΔSCF core-level binding energy from a ground state and a core-hole run, 2 runs: 2.8 min (32 atoms, 3×3×3 k-mesh) and 28 min (64 atoms, 32 k-points) on 16 vCPUs (AMD EPYC).", "Together these used 11 vCPU-hours.", "Its runs, timed or not, include those on its reference."]}}